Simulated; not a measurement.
{"formula": "Cd4TeSe2S", "space_group": "I-42m", "property": "point defect", "of": {"defect": "In on Cd's site"}, "method": {"name": "r²SCAN+rVV10 supercell at one k-point, searched from several starting structures in PBEsol, corrected for its size, and set against HSE06's band edges", "program": "VASP 6.6.1, with our DFT code for the band edges and the permittivity, and pydefect 0.10.1 for the correction"}, "notes": ["Charges from +1 to −1 were calculated, in a supercell of 48 atoms whose images lie 11.5 Å apart. There, at one mean-value k-point, away from Γ, VASP relaxed eleven defect structures with PBEsol, and then, with r²SCAN+rVV10, the best at each charge that the defect held. A relaxation stops, often at its first step in the second functional, once it is predicted to gain under 4 meV more in the first or 8 meV in the second, and that gain is counted. One that runs out of steps may have up to 50 meV left. The size correction (after Kumagai and Oba) uses a static permittivity of 10.0.", "Only the nearest neighbours are listed, so longer bonds may be left out.", "The remaining notes are on the crystal's structure and ground state.", "Without spin–orbit coupling, a narrow gap in r²SCAN+rVV10 of a compound of Sb, Te, Hg or Tl can be too wide as well as too narrow.", "With spin–orbit coupling a gap in r²SCAN+rVV10 is usually too narrow, so it needn't be nearer the real one than the gap without."], "caution": "Some of these results are doubtful; see the notes after them.", "structure": {"cell": {"a": 6.148, "c": 12.239}, "sites": [["Cd", "8i", 0.2318, 0.2318, 0.6266], ["Te", "2a", 0, 0, 0], ["Se", "4d", 0, 0.5, 0.25], ["S", "2b", 0, 0, 0.5]], "relaxed_in": "r²SCAN+rVV10", "starting_structure": "a calculated one from the Alexandria database"}, "values": {"host_band_gap_eV": 1.56, "stable_charges": [1, 0], "transition_levels": [{"charges": "+1/0", "above_valence_band_eV": 1.54, "below_conduction_band_eV": 0.02, "kind": "shallow donor"}], "formation_energy_with_fermi_level_at_valence_band_top_eV": {"+1": -1.12, "0": 0.42}, "formation_energy_with_fermi_level_in_mid_gap_eV": -0.34, "growth_for_these_energies": {"favours_the_defect": "most", "chemical_potentials_from_elements_at_0_K_eV": {"In": 0.0, "Cd": -0.14}, "in_equilibrium_with": ["the phases into which the crystal would decompose, in its place", "solid CdSe from the Materials Project", "solid InSe from the Materials Project"]}}, "ground_state": {"method": "r²SCAN+rVV10", "program": "our DFT code", "energy_above_hull_meV_per_atom": 11, "magnetic_order": "none"}, "notes_on_the_results": {"notes": ["Aligned by the mean electrostatic potential, HSE06's valence-band top lies 0.26 eV below r²SCAN+rVV10's, and its conduction-band bottom 0.23 eV above r²SCAN+rVV10's, whose gap is 1.07 eV with the supercell's settings. These values leave out spin–orbit coupling, which narrows the ground state's gap by 0.12 eV. Unless it is said below, a deep level stays put while those edges move, so its depth changes by that edge's shift.", "The level (+1/0) is shallow: no deeper state of its electron was found by a search that began in PBEsol, and a hydrogen-like model with a calculated band mass of 0.12 free-electron masses binds it by roughly 0.016 eV.", "At a charge of +1, it has 1 S at 2.50 Å, 2 Se at 2.61 Å and 1 Te at 2.75 Å, where Cd had 1 S at 2.54 Å, 2 Se at 2.65 Å and 1 Te at 2.80 Å.", "These energies put the crystal 11 meV per atom above its competing phases of other formulas, which is within the functional's error, so it is taken as level with them, which narrows the chemical potentials' range or fixes them.", "With the Fermi level at the valence-band top, the formation energy is 2.81 eV at a charge of −1. By these runs that charge is never stable, and in a larger cell the defect may not keep it.", "With the Fermi level less than 1.12 eV above the valence-band top its energy is below zero, so it would form until it had pushed the Fermi level back."], "on_the_method": {"known_error": "Twenty donors' levels were 0.15 eV from measured ones on average, but the seven deeper than 0.1 eV were 0.4 off and the worst 1.4; formation energies were 0.5 eV off for Schottky and Frenkel pairs, nearly all in halides, and a like calculation of neutral oxygen vacancies was 0.8 eV off."}}, "run_times": {"this_property": ["Our DFT code, r²SCAN single point, 2 runs (8 atoms): 5 s (36 k-points) and 15 s (200 k-points) on 4 vCPUs (AMD EPYC).", "Our DFT code, r²SCAN single point with band energies, 2 runs (8 atoms, 36 k-points): 4 s (bands at 3 k-points) and 19 s (bands at 49 k-points) on 4 vCPUs.", "Our DFT code, HSE06 single point (8 atoms, 75 k-points): 49 s on 16 vCPUs (AMD EPYC).", "Our DFT code, r²SCAN single point with band energies (8 atoms, 75 k-points, bands at 4 k-points): 10 s on 4 vCPUs (AMD EPYC).", "Our DFT code, r²SCAN DFPT Γ-point phonons, permittivity and Born charges with their ground state (8 atoms, 5×5×5 k-mesh, 7×7×7 k-mesh for the density and further k-points of its own for the field's response): 66 s on 16 vCPUs (AMD EPYC).", "pydefect, finite-size charge corrections, 18 runs: 2 to 3 s each on 4 vCPUs (AMD EPYC), summing to 41 s.", "Its runs, timed or not, include those on the perfect crystal, and any on an element, but not those behind its hull of competing phases."]}}